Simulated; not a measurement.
{"formula": "La4Ir2Pd", "space_group": "C2/m", "property": "electric field gradients and quadrupole couplings", "method": {"name": "r²SCAN", "program": "our DFT code", "known_error": "These runs use's own PAW data, which differ from the ground state's."}, "notes": ["The gradients are for atoms at rest. Vzz is the tensor's principal value of largest size. A coupling is the size of eQVzz/h, for the isotope's tabulated quadrupole moment Q (Stone, IAEA, INDC(NDS)-0833, 2021). A site's number counts its element's sites in the structure's order.", "Spin–orbit coupling is left out, which can move the gradients at and beside Ir. In our tests it moved some heavy elements' by next to nothing, and Bi's in Bi₂Se₃ by over half."], "caution": "Some of these results are doubtful; see the notes after them.", "values": {"sites": {"La1": {"Vzz_1e21_V_per_m2": 8.22, "asymmetry": 0.07, "isotope": "139La", "quadrupole_coupling_size_MHz": 41.0, "highest_NQR_line_MHz": 8.77}, "La2": {"Vzz_1e21_V_per_m2": 8.81, "asymmetry": 0.03, "isotope": "139La", "quadrupole_coupling_size_MHz": 43.9, "highest_NQR_line_MHz": 9.4}, "Ir": {"Vzz_1e21_V_per_m2": -22.9, "asymmetry": 0.2, "Vzz_axis": "towards a neighbouring Pd", "isotope": "191Ir", "quadrupole_coupling_size_MHz": 452, "highest_NQR_line_MHz": 228}, "Pd": {"Vzz_1e21_V_per_m2": -12.6, "asymmetry": 0.44, "isotope": "105Pd", "quadrupole_coupling_size_MHz": 201, "highest_NQR_line_MHz": 58.2}}}, "structure": {"cell": {"a": 14.674, "b": 4.378, "c": 7.429, "beta": 120.14}, "sites": [["La", "4i", 0.1431, 0, 0.7962], ["La", "4i", 0.3727, 0, 0.6886], ["Ir", "4i", 0.2331, 0, 0.2344], ["Pd", "2a", 0, 0, 0]], "relaxed_in": "r²SCAN", "starting_structure": "a calculated one from the Alexandria database"}, "ground_state": {"method": "r²SCAN", "program": "our DFT code", "energy_above_hull_meV_per_atom": 20, "magnetic_order": "none"}, "notes_on_the_results": {"notes": ["By Löwdin's projections in our DFT code, Ir's d orbitals hold 8.12 electrons, and dxy + dx²−y² − (dxz + dyz)/2 − dz² is +0.01, with z along the axis of Vzz. These counts move charge from anions to cations, so they compare only between sites with like neighbours, and to about 0.03 electron. A positive imbalance makes Vzz more positive, but uneven p orbitals, which aren't counted, often outweigh it.", "The gradient at Pd is what is left of large parts that cancel. In our repeats of gradients over 0.3 × 10²¹ V/m² that passed our other checks, our DFT code's and VASP's sizes differed by over a quarter at 3 of 36 sites of Pd.", "The gradient at Ir is less sure than the known error says.", "At La1, La2 and Pd, a coarser mesh of k-points may change the gradient by up to a quarter, or by 0.04 × 10²¹ V/m² where it is small."]}, "run_times": {"this_property": ["Our DFT code, r²SCAN single point with electric field gradients (7 atoms, 1,920 k-points): 86 s on 16 vCPUs (Intel Xeon).", "Our DFT code, r²SCAN single point with electric field gradients on a coarser k-mesh as a check (7 atoms, 960 k-points): 2.6 min on 4 vCPUs (Intel Xeon).", "Our DFT code, r²SCAN single point (7 atoms, 480 k-points): 16 s on 16 vCPUs (AMD EPYC).", "Together these used 38 vCPU-minutes."]}}